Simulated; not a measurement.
{"formula": "Co5Pt", "space_group": "Amm2", "property": "Bader charges", "method": {"name": "r²SCAN, with Bader's analysis of the density", "program": "our DFT code", "known_error": "In our tests on over 100 crystals, our DFT code's and VASP's mean charges of an element differed by 0.01 e in the median, and by about 0.3 e at most, in perchlorates, where our DFT code's match a calculation with all the electrons."}, "notes": ["Sites are numbered by element in the order of the structure's list, and are given only where an element's atoms differ by 0.05 e or more.", "A Bader charge is not an oxidation state: in a salt it's usually smaller, and in an alloy it also counts how the atoms share the space.", "Our own script averages the atoms' charges, and gives any maximum of the density on a bond between two like atoms of a non-metal or metalloid to those atoms.", "Electrons between the atoms, as in an electride, count as an atom's unless the density has a maximum there.", "The values leave out spin–orbit coupling.", "The remaining notes are on the crystal's structure and ground state.", "r²SCAN puts the magnetic metals Cr, Fe and Co too low in energy beside many of their compounds, so one that has been made can seem unstable, most of all where that element is among its competing phases.", "r²SCAN can give a metal moments that are too large, or that the real one lacks, and can choose the wrong order."], "caution": "The crystal's structure or ground state is in some doubt; see the notes after the results.", "values": {"mean_charges_e": {"Co": 0.15, "Pt": -0.74}, "charges_of_unlike_sites_e": {"Co1": 0.17, "Co2": 0.29, "Co3": 0.02, "Co4": 0.15, "Co5": 0.12}, "mean_basin_volumes_Å3": {"Co": 10.7, "Pt": 16.4}}, "structure": {"cell": {"a": 4.083, "b": 2.604, "c": 13.111}, "sites": [["Co", "2a", 0, 0, 0], ["Co", "2a", 0, 0, 0.3186], ["Co", "2a", 0, 0, 0.6589], ["Co", "2b", 0.5, 0, 0.2066], ["Co", "2b", 0.5, 0, 0.5507], ["Pt", "2b", 0.5, 0, 0.8791]], "relaxed_in": "r²SCAN", "starting_structure": "a calculated one from the Alexandria database"}, "ground_state": {"method": "r²SCAN", "program": "our DFT code", "energy_above_hull_meV_per_atom": 66, "magnetic_order": "ferromagnetic"}, "notes_on_the_results": {"notes": ["The remaining notes are on the crystal's structure and ground state.", "Another structure of this formula, one from Alexandria in space group P-62m, lies 20 meV per atom below the crystal."]}, "run_times": {"this_property": ["Our DFT code, r²SCAN single point with Bader charges (6 atoms, 1,260 k-points, spin-polarised): 2.9 min on 4 vCPUs (AMD EPYC)."]}}